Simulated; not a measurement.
{"film": "Cu", "face": "Cu(111)", "precursor": "Cu(P(CH3)3)(acac)", "co_reactants": ["H2O"], "abbreviations": {"Hacac": "acetylacetone (enol), C5H8O2", "acac": "acetylacetonate, C5H7O2"}, "about": "A calculated cycle of thermal atomic layer deposition (ALD), in growth on one face of the film itself, so it says nothing of nucleation on another material. Its values are calculated, and use a measurement only where they say so. The precursor and the process may never have been tried, and volatility wasn't calculated. * marks an adsorbed species, (g) a gas and (s) a solid. Formulas show which atoms are joined, and no multiple bonds.", "caveat": "In rev-vdW-DF2's tests of this slab with Cl, CO and an adatom, a finer k-mesh than the energies' moved an energy of adsorption by up to 0.02 eV (1.4%), a wider cell (where the site was the same) by 0.03 eV (2.2%), and more held layers by 0.04 eV (3.0%), where the percentages are of those energies' mean size.", "series": ["Thermal ALD on Cu(111) with H2O, in which the metal's precursor changes", "Thermal ALD on Cu(111) from Cu(P(CH3)3)(acac), in which the co-reactant changes", "Thermal ALD from Cu(P(CH3)3)(acac) and H2O, in which the film or its face changes"], "conditions": "Cu(P(CH3)3)(acac) at 10 Pa for 2 s, then H2O at 100 Pa for 10 s, each followed by 5 s in vacuum.", "method": {"slab": "The slab was cut from the crystal at rev-vdW-DF2's lattice (a = 3.608 Å), and is 6.2 Å thick, with its lowest 50% of atoms held.", "dft": "Plane-wave PAW DFT in our DFT code. Each adsorbed fragment and each step was calculated alone on a slab about 11 to 14 Å wide. Learned potentials proposed poses and paths, and rev-vdW-DF2 gave the structures and the adsorbates' harmonic vibrations. r²SCAN+rVV10, optB88-vdW and RPBE are single points on those. optB88-vdW is close kin to rev-vdW-DF2, so their agreement shows little. RPBE has no dispersion, and can leave a molecule unbound on those structures, which acts as a false barrier to its landing, so its kinetics means little for bulky precursors.", "network": "The steps were listed by rule: the loss of each ligand, the scissions of small fragments, chosen transfers of H and of ligands, and the ways to volatile products. A step outside that list may be faster. A metal complex or silane that any of our cycles doses is taken only in the pose in which it lands, even where a step makes it on the face. Some have a form that is lower by 0.2 to about 2 eV, so such a step can be far too slow. A larger ligand breaks down only by the one or two routes that a rough search with the learned potential PET-MAD found easiest, and takes H in one order. That choice matters: for one Ru precursor, adding other cycles' carbon fragments cut the growth 7 to 600 times, and the precursor's own deposition thousands of times.", "rates": "Harmonic transition-state theory, on the adsorbates' own modes less a saddle's lowest, with those under 50 cm⁻¹ raised to that, and ideal gases with their full entropy. There's no tunnelling, and equivalent paths count once. Diffusion and a molecule's landing in its adsorbed state are assumed to have no barrier. An atom joins or leaves a solid, with no barrier, as a bare adatom. On a flat face a lone one usually lies well above the solid, so the last ligand may leave more easily at a real step or island. A metal atom can also do so with one of the face's O, as at a kink, and in a further run with one halogen. Either can give etching, which may or may not be real. Where DFT's layers of a compound film's own elements, or of Al or Zn, gather into islands, atoms also pass straight between those and the solids, which can speed etching as well as growth, though a step's values are a lone adatom's. Other atoms first have to leave theirs.", "simulation": "Our own mean-field rate equations, with 15 sites a nm² and nothing fitted to measurements, ran from the clean face for up to 100 cycles. Residues can go on building up for thousands, so even a growth that isn't marked as still changing may later fall, or stop. By-products never return, one with a metal, Si or B but no C or H leaves no faster than its vapour pressure in that functional allows (where it isn't also a reactant, and the calculated solids and 100 Pa of O2 can make it up; RPBE's is often many powers of ten above the others', and can give false etching), and the face keeps its structure. In a cycle, residues stay on top and block the face, and a solid that their chemical potentials favour is only noted. The precursor was also run by itself, on the steps that all its cycles on this face share, and once more with its metal's carbides, nitrides, oxides and phosphides free to grow and one atomic layer of the film within reach. Any carbon of its own can also become graphite, with no barrier, in a third such run, and in no other. In those three its own O, and its N except on a nitride, are crowded as its other fragments are. No other solid has a surface of its own, so the model can miss the growth of an oxide that ends a real window. The cycles ended sooner only where they repeated exactly, or were very slow to integrate. Any others are marked as still changing if their deposit varied by over 5% plus 0.005 atoms a nm² in the last 30, unless they swing. A swing's mean can depend on the time steps. Bare foreign adatoms that are under 1e-20 a site name no solid, unless the face also holds islands of them, or bare carbon chains.", "crowding": "A fragment's binding weakens as in DFT's layers of it, or of one with the same two or more atoms other than H, and steeply beyond the densest, which a small cell can make too sharp for a large ligand. Any other, and NH3, is raised by the layer's spreading pressure times its van der Waals footprint, and if it's volatile by at most its binding. Any attraction in DFT's layers is left out, unless single atoms gather into islands. A gas with a calculated vapour pressure counts as volatile above 1e-4 Pa, a sharp switch that can itself start or stop the growth. Only this cycle's own layers lend their curves, so another cycle on this face may crowd the same fragment differently. A molecule that may lie on top of the layer takes almost no room, so one that evaporates slowly can pile up past a layer. A metal complex's saddle is raised as its reactants are, and any other by the mean of its two sides. There are no hydrogen bonds between unlike species, so NH3 and H2O are hindered too much. In 5678 of our rev-vdW-DF2 calculations of a fragment or a saddle in a layer of another, made after this rule was chosen, the mean rise was 0.52 eV, and 0.80 eV by this rule, whose mean error was 0.50 eV (77% of the rises' mean size). 40% of those layers were of O, CO, Cl or F, and 75% on pure metals. A full layer can jam, since a step's products need their whole size in it, which can give a false lack of growth. Growth can be very sensitive to those sizes: making one residue 7% smaller cut one cycle's a hundredfold, and giving fragments that differ only in H their own sizes, in place of one, moved some onsets by over 200 K, in several functionals alike. The model also assumes that H crowds only H, that bare metal atoms crowd only each other, that a co-reactant's own O, N, halogen, Si, B, Al or Zn species crowd only each other (but for O beside a halide or oxide precursor), and that all the rest crowd each other. In DFT's layers those groups do crowd each other. The assumption stands in for a real layer's defects and for reactions on top of it, so the groups' amounts can add up to more than a real face holds. One further run has a single group. Where a layer was calculated in two cells, and its lone fragment binds more strongly in the wider one than in the narrower, that gain is left out, as is any smaller repulsion."}, "checks_against_measurements": ["This model missed our pass mark against published processes (70% of each outcome right, and temperatures within 50 K, better than guessing their median and 75% in order). So did an earlier version, whose cases guided its changes. It ran at its own doses, on flat faces, and is fitted to no case, but wasn't built blind to any. Growth counted, self-limited or not, at any temperature that the paper tried, unless one foreign solid stayed favoured. The figures are rev-vdW-DF2's. Its new cases are too few for a pass. Of 6 processes that grew the metal, it grew it in 3, but all of those are just old cases with one more dose. In 6 that grew an oxide or a nitride, it grew no metal, but nothing else either. For 7 precursors, its temperatures of decomposition were a mean 219 K from the published ones (42% of the absolute temperature; +162 K with its sign), or 120 K (23%; +40 K) if their carbon can become graphite, against 85 K for guessing their median. Many of the published ones are only upper bounds, and one is disputed. On the old cases, which are no test of the changes, it grew the metal in 19 of the 24 that did (RPBE in 4, and rev-vdW-DF2 in 2 if every adsorbate crowds every other), and wrongly in 3 of the 11 that didn't. It was off by 78 K (16%; +58 K) in 18 lowest reported temperatures of growth, against 47 K for guessing, and by 267 K (50%; +255 K) in 8 of decomposition, or 126 K (24%; +37 K) with graphite, against 86 K. Temperatures outside 50 to 650 °C count as those ends, and without graphite 9 of the 15 precursors didn't decompose below 650 °C. Most of the processes that grew the metal burn the ligands of Ru, Rh or Ir, and none confirms the model's growth from a chloride, or of a silicide or an aluminide.", "The model also missed our pass mark on published processes for Co, Cu, Ni, Pt, W and four nitrides, with no silicide or aluminide among them. They were listed beforehand, but the model was then changed after runs on closely related cycles, and a few weren't calculated. In rev-vdW-DF2 it grew the metal in 13 of 15 that did (7 if every adsorbate crowds every other, and 4 in RPBE), though two of those were only a Cu precursor's own decomposition. The count stayed at 13 until more of nitrogen's steps were added, which made it 14, but that came after these results had been seen, so the gain is no test. It grew the metal in just 2 of 12 more that had been set aside as poorer tests. It grew a conducting nitride in 2 of 10 that did, and only from 450 °C. Of 28 that gave an oxide, another nitride or nothing, it wrongly grew the conductor in 11 (4 with that crowding), and nothing in 14. With O₂ or O₃ as the only co-reactant, all 12 processes of Co, Cu, Ni and W really gave oxides, but it gave the metal in 7. It was off by a mean 122 K (23% of the absolute temperature; +89 K with its sign) in 11 lowest reported temperatures of growth, most of all on the nitrides, against 79 K for guessing their median. In 11 temperatures of decomposition, many only bounds and none on Cu or Ni, it was off by 264 K (51%; +264 K), or 135 K (26%; +84 K) with graphite, against 66 K. Those figures count as 650 °C the 2 that didn't grow below that, and the 7 that didn't decompose (1 with graphite).", "Against the tabulated enthalpies of 26 whole reactions of 12 precursors (halides, carbonyls and RuO₄), for each molecule of precursor, the mean absolute error was 1.57 eV (47% of the mean size) in rev-vdW-DF2, 1.59 (47%) in r²SCAN+rVV10, 1.94 (57%) in optB88-vdW and 1.76 (52%) in RPBE. Every one was too far uphill in every method, so the methods' spread doesn't show this error. VASP repeated three of them in all but RPBE, and was a further 0.05 to 0.36 eV uphill (2% to 13% of the error). In rev-vdW-DF2, 93 differences between them of over 0.3 eV (5.1 on average) were 15% off, and 95% had the right sign. So rev-vdW-DF2 missed our pass mark (0.5 eV and 15%). For 3 that burn two precursors' ligands, the mean absolute error was 5.53 eV (8.9% of the mean size) in rev-vdW-DF2, 4.46 (7.1%) in r²SCAN+rVV10, 5.67 (9.1%) in optB88-vdW and 4.88 (7.8%) in RPBE. So rev-vdW-DF2 missed our pass mark (the same).", "Against 15 barriers of small molecules on Ru, Rh, Ir and NiAl, derived from measurements (three are those of functionals that match molecular beams, one of them RPBE), the mean absolute error was 0.41 eV (46% of the mean size) in rev-vdW-DF2, 0.50 (55%) in r²SCAN+rVV10, 0.35 (39%) in optB88-vdW and 0.16 (18%) in RPBE. On average rev-vdW-DF2 put the 7 from the gas 0.56 eV (77%) too low, the 5 splittings on the surface 0.29 eV (31%) too low and the 3 recombinations 0.28 eV (22%) too high. In rev-vdW-DF2, 29 differences between them of over 0.2 eV (0.87 on average) were 58% off, and 86% had the right sign. So rev-vdW-DF2 missed our pass mark (0.2 eV and 25%, with differences under 50% off and 85% right in sign). RPBE met it. Trends between faces are barely tested. No measured case had a halogen, a precursor or a large ligand, or was on Mo or a silicide.", "Against 9 binding energies of H, O and small molecules on Ru, Rh and Ir, derived from measurements, the mean absolute error was 0.33 eV (29% of the mean size) in rev-vdW-DF2, 0.49 (43%) in r²SCAN+rVV10, 0.33 (29%) in optB88-vdW and 0.29 (25%) in RPBE. In rev-vdW-DF2, all of them were too strong. RPBE's error is mostly that of NH₃ and two alkanes, which it binds too weakly or not at all. In rev-vdW-DF2, 7 differences between them of over 0.2 eV (0.61 on average) were 25% off, and 100% had the right sign. So rev-vdW-DF2 missed our pass mark (0.2 eV and 25%, with differences under 50% off and 85% right in sign). Trends between faces are barely tested. No measured case had a halogen, a precursor or a large ligand, or was on Mo or a compound."], "this_network": {"fragments": 67, "steps": {"with a saddle": 97, "with an estimated top": 2}, "layers": 13}, "how_steps_are_given": "Each functional's list is the reaction energy and the barrier (electronic, in eV), and log10 of the rate constant per second at 200, 300 and 400 °C. All are for the bare face, and count from reactants that lie apart, so crowding changes them. A rate is the constant times each reactant's coverage, and a landing's is for one site at its dose's pressure. The bonds and the prefactor are rev-vdW-DF2's, and the prefactor goes with the electronic barrier at 300 °C. The lists of fastest steps rank only scissions, chosen transfers and desorption, and not additions or most other reverse steps, which may be faster.", "cycle": {"simulation": "rev-vdW-DF2's at 400 °C", "outcome": "self-limited growth, with solid C favoured", "its last cycle's balance for each Cu atom, to two figures, without traces but with side reactions, which an endless supply of gas can make huge": "1.7 Cu(P(CH3)3)(acac)(g) → Cu(s) + 0.68 Cu(acac)2(g) + 1.7 P(CH3)3(g) + 0.29 CH3CCH(g) + 0.33 CH2CO(g) + 0.2 H2O(g)", "route": "One closed route along that cycle's net flows, for one unit of Cu. Others run beside it, so its net reaction needn't be the balance. On balance this route takes up no H2O.", "net": {"reaction": "2 Cu(P(CH3)3)(acac)(g) → Cu(s) + Cu(acac)2(g) + 2 P(CH3)3(g)", "electronic energy, and free energy at 200, 300 and 400 °C with each gas at 1 bar, in eV": {"rev-vdW-DF2": [0.54, -0.07, -0.18, -0.28], "r²SCAN+rVV10": [0.28, -0.33, -0.44, -0.55], "optB88-vdW": [0.55, -0.06, -0.17, -0.28], "RPBE": [0.63, 0.02, -0.09, -0.19]}, "agreement": "The functionals agree on the sign at 300 °C, where they differ by up to 0.35 eV, or 159% of its mean size.", "by_other_methods": {"about": "Enthalpy at 298 K, partly from measurement. The gases and the solid's free atoms are in each method, in Gaussians, with rev-vdW-DF2's vibrations. The atoms condense by their elements' measured enthalpies of sublimation (CRC Handbook, 2000), and a compound forms from its elements in rev-vdW-DF2. It has no spin–orbit coupling, whose lowering of a heavy atom would put deposition further downhill. No rate or simulation uses it. Against the tabulated enthalpies of 12 reductions of gaseous halides and oxides by H₂, the mean absolute error was 0.46 eV (20% of the mean size) in ωB97M-V, 0.55 (23%) in ωB97M(2) and 0.35 (15%) in CCSD(T). So ωB97M-V missed our pass mark (0.5 eV and 15%). On the 26 reactions by which the slabs' methods were checked, the mean absolute error was 0.72 eV (21% of the mean size) in ωB97M-V, 0.85 (25%) in ωB97M(2) and 0.32 (9.4%) in CCSD(T). On the 3 that burn ligands, the mean absolute error was 1.68 eV (2.7% of the mean size) in ωB97M-V, 1.68 (2.7%) in ωB97M(2) and 0.32 (2.1%) in CCSD(T) (on the 1 that gave a value). No scored case had Rh or Ir.", "enthalpy_at_25_°C_eV": {"ωB97M-V": 0.35, "ωB97M(2)": 1.18}}}, "doses": [{"dose": "Cu(P(CH3)3)(acac)", "sum": "2 Cu(P(CH3)3)(acac)(g) → Cu(s) + Cu(acac)2(g) + 2 P(CH3)3(g)", "steps": [{"step": "Cu(P(CH3)3)(acac)(g) → Cu(P(CH3)3)(acac)*", "times": "2", "rev-vdW-DF2": [-1.8, 0.0, 3.7, 3.7, 3.6], "r²SCAN+rVV10": [-2.34, 0.0, 3.7, 3.7, 3.6], "optB88-vdW": [-2.01, 0.0, 3.7, 3.7, 3.6], "RPBE": [0.26, 0.26, -4.7, -4.1, -3.6]}, {"step": "Cu(P(CH3)3)(acac)* → Cu(acac)* + P(CH3)3*", "times": "2", "rev-vdW-DF2": [-0.07, 0.37, 8.0, 8.7, 9.2], "r²SCAN+rVV10": [-0.1, 0.32, 8.6, 9.2, 9.6], "optB88-vdW": [0.0, 0.39, 7.8, 8.6, 9.1], "RPBE": [-0.36, 0.61, 5.4, 6.6, 7.4], "bonds_at_the_saddle": "Cu–P 2.53 Å", "log10_prefactor": 12.0}, {"step": "Cu(acac)* → Cu* + acac*", "rev-vdW-DF2": [0.57, 0.67, 5.7, 7.0, 7.8], "r²SCAN+rVV10": [0.52, 0.65, 5.9, 7.1, 7.9], "optB88-vdW": [0.53, 0.62, 6.3, 7.4, 8.2], "RPBE": [0.96, 1.08, 1.3, 3.3, 4.7], "bonds_at_the_saddle": "Cu–O 2.54 Å", "log10_prefactor": 12.8}, {"step": "Cu(acac)* + acac* → Cu(acac)2*", "rev-vdW-DF2": [0.04, 0.14, 10.9, 11.1, 11.3], "r²SCAN+rVV10": [0.05, 0.14, 10.8, 11.1, 11.3], "optB88-vdW": [-0.02, 0.09, 11.4, 11.6, 11.7], "RPBE": [0.54, 0.54, 7.2, 8.2, 9.0], "bonds_at_the_saddle": "Cu–O 2.41 Å", "log10_prefactor": 12.4}, {"step": "Cu(acac)2* → Cu(acac)2(g)", "rev-vdW-DF2": [1.55, 1.55, 1.6, 4.4, 6.4], "r²SCAN+rVV10": [2.0, 2.0, -3.2, 0.4, 2.9], "optB88-vdW": [1.8, 1.8, -1.0, 2.2, 4.5], "RPBE": [-0.94, 0.0, 13.0, 13.1, 13.1], "log10_prefactor": 18.0}, {"step": "P(CH3)3* → P(CH3)3(g)", "times": "2", "rev-vdW-DF2": [1.46, 1.46, 1.7, 4.2, 6.0], "r²SCAN+rVV10": [1.77, 1.77, -1.5, 1.5, 3.7], "optB88-vdW": [1.51, 1.51, 1.2, 3.8, 5.6], "RPBE": [0.48, 0.48, 12.2, 12.8, 13.1], "log10_prefactor": 17.1}, {"step": "Cu* → Cu(s)", "reaction_energy_eV": {"rev-vdW-DF2": -0.81, "r²SCAN+rVV10": -0.97, "optB88-vdW": -0.76, "RPBE": -0.7}}]}]}, "competing_reactions": {"fastest_steps_of_each_reactant_and_ligand": {"Cu(P(CH3)3)(acac)*": [{"step": "Cu(P(CH3)3)(acac)* → Cu(P(CH3)3)* + acac*", "rev-vdW-DF2": [0.33, 0.37, 9.1, 9.7, 10.2], "r²SCAN+rVV10": [0.28, 0.33, 9.5, 10.1, 10.5], "optB88-vdW": [0.36, 0.37, 9.0, 9.7, 10.2], "RPBE": [0.06, 0.37, 9.0, 9.7, 10.2], "bonds_at_the_saddle": "Cu–O 2.34 Å", "log10_prefactor": 13.0}, {"step": "Cu(P(CH3)3)(acac)* → Cu(acac)* + P(CH3)3*", "values": "as above"}, {"step": "Cu(P(CH3)3)(acac)* + H* → Cu(P(CH3)3)* + Hacac*", "note": "Its top isn't a converged saddle, but is held where a learned potential's was.", "rev-vdW-DF2": [0.24, 0.9, 4.6, 6.2, 7.4], "r²SCAN+rVV10": [0.56, 1.08, 2.7, 4.6, 6.0], "optB88-vdW": [0.27, 0.95, 4.1, 5.8, 7.0], "RPBE": [-0.36, 0.87, 4.9, 6.5, 7.6], "log10_prefactor": 14.2}, {"step": "Cu(P(CH3)3)(acac)* → Cu(P(CH3)3)(acac)(g)", "rev-vdW-DF2": [1.8, 1.8, -0.5, 2.7, 4.9], "r²SCAN+rVV10": [2.34, 2.34, -6.2, -2.0, 1.0], "optB88-vdW": [2.01, 2.01, -2.7, 0.9, 3.4], "RPBE": [-0.26, 0.0, 13.0, 13.1, 13.1], "log10_prefactor": 18.6}], "H2O*": [{"step": "H2O* + O* → 2 OH*", "rev-vdW-DF2": [-0.55, 0.0, 13.0, 12.9, 12.7], "r²SCAN+rVV10": [-0.78, 0.0, 13.0, 13.1, 13.0], "optB88-vdW": [-0.56, 0.0, 13.0, 12.9, 12.6], "RPBE": [-0.26, 0.08, 11.7, 11.7, 11.6], "bonds_at_the_saddle": "O–H 1.38 Å, H–O 1.11 Å", "log10_prefactor": 12.9}, {"step": "H2O* → H2O(g)", "rev-vdW-DF2": [0.31, 0.31, 11.7, 12.1, 12.3], "r²SCAN+rVV10": [0.44, 0.44, 10.2, 10.8, 11.3], "optB88-vdW": [0.32, 0.32, 11.5, 11.9, 12.2], "RPBE": [-0.04, 0.0, 13.0, 13.1, 13.1], "log10_prefactor": 14.8}, {"step": "acac* + H2O* → Hacac* + OH*", "rev-vdW-DF2": [-0.08, 0.06, 11.4, 11.3, 11.2], "r²SCAN+rVV10": [0.0, 0.11, 10.9, 10.9, 10.9], "optB88-vdW": [-0.07, 0.06, 11.4, 11.3, 11.2], "RPBE": [-0.1, 0.2, 9.9, 10.1, 10.2], "bonds_at_the_saddle": "O–H 1.24 Å, O–H 1.18 Å", "log10_prefactor": 11.8}], "acac*": [{"step": "acac* + H2O* → Hacac* + OH*", "values": "as above"}, {"step": "acac* → CH3C(O)CHC(CH2)O* + H*", "rev-vdW-DF2": [0.44, 1.16, 1.4, 3.2, 4.5], "r²SCAN+rVV10": [0.18, 1.05, 2.5, 4.1, 5.3], "optB88-vdW": [0.57, 1.29, -0.1, 2.0, 3.5], "RPBE": [0.95, 1.57, -3.0, -0.4, 1.4], "bonds_at_the_saddle": "C–H 1.68 Å", "log10_prefactor": 13.4}, {"step": "acac* → CH3C(CH)O* + CH3CO*", "rev-vdW-DF2": [1.1, 1.28, -0.8, 1.4, 3.1], "r²SCAN+rVV10": [1.03, 1.26, -0.6, 1.6, 3.2], "optB88-vdW": [1.2, 1.38, -1.9, 0.6, 2.3], "RPBE": [1.09, 1.5, -3.2, -0.5, 1.4], "bonds_at_the_saddle": "C–C 2.19 Å", "log10_prefactor": 12.7}], "P(CH3)3*": [{"step": "P(CH3)3* → P(CH3)3(g)", "values": "as above"}, {"step": "P(CH3)3* → P(CH3)2* + CH3*", "rev-vdW-DF2": [0.85, 1.66, -4.4, -1.4, 0.7], "r²SCAN+rVV10": [0.63, 1.66, -4.4, -1.4, 0.8], "optB88-vdW": [0.95, 1.71, -4.9, -1.8, 0.4], "RPBE": [1.01, 1.84, -6.2, -2.9, -0.5], "bonds_at_the_saddle": "C–P 2.58 Å", "log10_prefactor": 13.3}]}, "the_precursor_alone": {"about": "One dose and purge of the precursor on the clean face at 400 °C, in rev-vdW-DF2's simulation.", "gases_given_off_less_taken_up_per_nm2": {"Cu(P(CH3)3)(acac)(g)": -88, "P(CH3)3(g)": 88, "Cu(acac)2(g)": 38, "CH2CO(g)": 6.7, "Hacac(g)": 5.1, "H2O(g)": 2.6, "CH3CCH(g)": 2.4}, "left_on_each_nm2": {"CH3C(C)O*": 2.9, "CH2CC*": 1.2, "O*": 1.1, "CH3CC*": 0.084, "CH3C(CH)O*": 0.054}, "one_of_its_routes": "Cu(P(CH3)3)(acac)(g) → 1/2 Cu(s) + 1/2 Cu(acac)2(g) + P(CH3)3(g)", "steps": [{"step": "Cu(P(CH3)3)(acac)(g) → Cu(P(CH3)3)(acac)*", "values": "as above"}, {"step": "Cu(P(CH3)3)(acac)* → Cu(acac)* + P(CH3)3*", "values": "as above"}, {"step": "Cu(acac)* → Cu* + acac*", "times": "1/2", "values": "as above"}, {"step": "Cu(acac)* + acac* → Cu(acac)2*", "times": "1/2", "values": "as above"}, {"step": "Cu(acac)2* → Cu(acac)2(g)", "times": "1/2", "values": "as above"}, {"step": "P(CH3)3* → P(CH3)3(g)", "values": "as above"}, {"step": "Cu* → Cu(s)", "times": "1/2", "values": "as above"}]}, "by_thermodynamics": {"about": "Each reactant's most favourable overall reaction by itself or with the film, whatever its rate, among the calculated solids and this network's gases, by rev-vdW-DF2's free energy at 300 °C.", "Cu(P(CH3)3)(acac)": {"reaction": "2 Cu(s) + Cu(P(CH3)3)(acac)(g) → Cu3P(s) + 3 C(s) + CO2(g) + 4 CH4(g)", "electronic energy, and free energy at 200, 300 and 400 °C with each gas at 1 bar, in eV": {"rev-vdW-DF2": [-2.34, -4.97, -5.47, -5.94], "r²SCAN+rVV10": [-2.42, -5.05, -5.55, -6.03], "optB88-vdW": [-2.23, -4.86, -5.36, -5.83], "RPBE": [-2.19, -4.82, -5.31, -5.79]}, "agreement": "The functionals agree on the sign at 300 °C, where they differ by up to 0.24 eV, or 4% of its mean size."}, "H2O": "none"}, "decomposition_in_the_gas": {"method": "Single points in Gaussian bases in our DFT code, on PBE0-D3(BJ) structures, for the single steps that a search with the learned potential OrbMol-v2 found likeliest. Saddles have transition-state theory's rates, and bonds that break without one a ceiling, from rejoining at every collision. The rates are for 10 Pa of the vapour in 100 Pa of N2, and are forward ones alone, so less is lost where the products rejoin. Surfaces, chains and routes of several steps aren't counted, and can be far faster. Against 5 measured rates of silanes' and aluminium alkyls' eliminations at high pressure, the rates were off by a mean factor of 18.1 in ωB97M-V, 19.8 in PBE0-D3(BJ) and 86.0 in r²SCAN-D4. As free-energy barriers, in ωB97M-V, 8 differences between them of over 0.2 eV (0.68 on average) were 29% off, and 100% had the right sign. So ωB97M-V missed our pass mark (tenfold, with differences under 50% off and 85% right in sign). No transition metal's rate was checked, nor the slowing at low pressure. These rates aren't in the simulation.", "Cu(P(CH3)3)(acac)": {"fastest_at_400_°C": "Cu(P(CH3)3)(acac) → Cu(acac) + P(CH3)3", "log10 of a ceiling on the calculated channels' forward rate per second at 200, 300 and 400 °C": {"ωB97M-V": [-0.7, 2.6, 4.8], "PBE0-D3(BJ)": [-2.0, 1.4, 3.9], "r²SCAN-D4": [-4.5, -0.6, 2.1], "ωB97M(2)": [-3.0, 0.6, 3.1], "CCSD(T)": [-1.6, 1.8, 4.1]}}, "H2O": {"fastest_at_400_°C": "H2O → OH + H", "log10 of a ceiling on the calculated channels' forward rate per second at 200, 300 and 400 °C": {"ωB97M-V": [-45.4, -36.0, -29.4], "PBE0-D3(BJ)": [-44.1, -35.0, -28.5], "r²SCAN-D4": [-44.1, -34.9, -28.5], "ωB97M(2)": [-45.7, -36.3, -29.6], "CCSD(T)": [-45.7, -36.3, -29.6]}}}}, "simulated_growth": {"about": "Simulated every 25 °C. Growth is the metal's atoms a nm² in the last cycle, and counts from 0.15. It's unlimited, as in chemical vapour deposition, if it's over 30 or if a dose of the precursor by itself still deposits over a quarter as much after 200 to 1,900 s of it, on the shared steps, which lack any traps or routes that this cycle's add. That deposit may then still be changing, by tenfold or more. What one reactant deposits otherwise is named at about that share, and etching is a net loss of the metal. Such rates assume an endless supply of gas. Self-limited growth needn't be saturated, since the cycle may clear the residues that stop a reactant by itself. A window is where growth is self-limited, the metal's share of the deposit is within 9 at.% of the film's, the precursor doesn't go on depositing with its residues, and no foreign solid is named. One is named only if it's favoured at the end of every dose (in unlimited growth, of the precursor's), among the elements and the incomplete set of compounds, nearly all binary, that were calculated. The face also has to hold over one atom a nm² of each of its foreign elements, even if only in whole ligands, so a solid may be favoured within a window too. Of several, the one that gains most for each of its atoms is named, though another may be more stable. Wherever growth passed those tests as self-limited, up to five cycles were also run with the precursor's dose 100 times as long, and likewise with that of any co-reactant with Al or Zn. The precursor's part of a deposit is its metal, and that co-reactant's is all the rest. Unless that part was then under 4.5 atoms a nm², or under 7.5 times the usual growth, whole runs followed with the dose 10 and 100 times as long, and one that swings gives its mean. A rise from one length to the next is steep if each usual dose's length adds over 0.15 atoms a nm², and over a quarter of the usual growth. Growth doesn't count as self-limited where that part passes 45 atoms a nm² (80 for the precursor on a metal, with a co-reactant of Si or B, or with one of Al or Zn where the precursor alone deposits under 0.15) with or after a steep rise, even if it then levels off. Where the hundredfold dose gave under 45, but over 13.5 and over 22.5 times the usual growth, a dose 1,000 times as long was run too, which counts only if its own rise is steep. All those runs start from the clean face, which a longer dose can poison sooner, so a rise can be missed. The amounts are given up to 400 °C, and not for the further runs. All four functionals put every checked deposition from a halide, a carbonyl or RuO4 too far uphill, by about half of its enthalpy's mean size, so a lack of growth, or etching, may be false even where they agree.", "doubt": "The precursor's carbon has no sink in the model's main runs, so any that stays shuts the face, and limits the growth by assumption. A lack of deposition by the precursor alone, or a window's upper end, is therefore no sign that it's stable. In the other limit, if its carbon can also become graphite with no barrier, which may be too easy, the precursor alone first goes on depositing at 50 °C in rev-vdW-DF2. Only bare C atoms and chains become graphite, so any other fragments can jam the face, and delay that by over 100 K. Growth counts as self-limited at 375 to 475 °C in rev-vdW-DF2; 225 to 250 and 375 to 575 °C in r²SCAN+rVV10; 175, 225 to 300 and 400 to 425 °C in optB88-vdW, though it's unlimited at a lower temperature. Only thresholds tell the two apart, so it may still rise in step with the dose. Near or below the simulated amounts of O*, DFT's layers rebuild the face or react, so their saturation is unsure, and a real face may go on reacting.", "rev-vdW-DF2": {"outcomes": {"50 to 125 °C": "unlimited growth, with solid CuO favoured", "150 °C": "unlimited growth, with solid C favoured", "175 to 350 °C": "no growth of Cu, with solid C favoured", "375 to 450 °C": "self-limited growth, with solid C favoured", "475 °C": "self-limited growth", "500 °C": "growth; the deposit rises steeply with a longer dose of Cu(P(CH3)3)(acac), to several layers", "525 to 650 °C": "unlimited growth, with solid C favoured"}, "°C": [100, 150, 200, 250, 300, 350, 400], "Cu in a cycle": [8200, 1.6, 0.11, 0.093, 0.077, 0.0091, 1.5], "Cu from the precursor alone, with no sink for its carbon": [19000, 2100, 0.0054, 0, 0.014, 0.017, 0], "Cu from the precursor alone, if its residues can form solids, and its carbon graphite, with no barrier": [19000, 2100, 0.0055, 0, 0.014, 0.017, 0], "atoms a nm² in a cycle with longer doses of Cu(P(CH3)3)(acac)": {"375 °C": {"times as long": [1, 10, 100], "Cu": [0.18, 0.23, 0.9]}, "400 °C": {"times as long": [1, 10, 100, 1000], "Cu": [1.5, 1.9, 37, 71]}}, "still_changing_in_the_last_cycle": "75 to 325 °C", "earlier_cycles_that_did_grow_where_the_last_doesn't,_if_ten_or_more": {"175 °C": 37, "200 °C": 71, "225 °C": 48, "250 °C": 63, "275 °C": 72, "300 °C": 59, "325 °C": 37, "350 °C": 21}, "C left in broken ligands by its first dose": [0.78, 3.4, 10, 17, 17, 14, 13]}, "r²SCAN+rVV10": {"outcomes": {"50 to 75 °C": "unlimited growth, with solid CuO favoured", "100 to 175 °C": "unlimited growth, with solid C favoured", "200 °C": "no growth of Cu, with solid C favoured", "225 to 250 °C": "self-limited growth, with solid C favoured", "275 to 350 °C": "no growth of Cu, with solid C favoured", "375 to 425 °C": "self-limited growth, with solid C favoured", "450 to 575 °C": "self-limited growth", "600 to 650 °C": "unlimited growth, with solid C favoured"}, "°C": [100, 150, 200, 250, 300, 350, 400], "Cu in a cycle": [1400, 16000, 0, 0.16, 0, 0.042, 4.0], "Cu from the precursor alone, with no sink for its carbon": [2600, 13000, 0, 0, 0, 0.0063, 0.011], "Cu from the precursor alone, if its residues can form solids, and its carbon graphite, with no barrier": [2600, 13000, 0, 0, 0, 0.01, 0.021], "atoms a nm² in a cycle with longer doses of Cu(P(CH3)3)(acac)": {"225 °C, where a longer dose's amounts are still changing": {"times as long": [1, 10, 100], "Cu": [0.34, 2.0, 0.017]}}, "still_changing_in_the_last_cycle": "50 to 250 °C", "earlier_cycles_that_did_grow_where_the_last_doesn't,_if_ten_or_more": {"200 °C": 88, "275 °C": 38, "300 °C": 14, "350 °C": 14}, "C left in broken ligands by its first dose": [4.6, 7.6, 13, 12, 17, 17, 16]}, "optB88-vdW": {"outcomes": {"50 to 150 °C": "unlimited growth, with solid CuO favoured", "175 °C": "self-limited growth, with solid CuO favoured", "200 °C": "no growth of Cu, with solid C favoured", "225 to 300 °C": "self-limited growth, with solid C favoured", "325 to 375 °C": "no growth of Cu, with solid C favoured", "400 to 425 °C": "self-limited growth, with solid C favoured", "450 to 650 °C": "unlimited growth, with solid C favoured"}, "°C": [100, 150, 200, 250, 300, 350, 400], "Cu in a cycle": [57000, 160, 0.067, 1.0, 1.2, 0.022, 6.1], "Cu from the precursor alone, with no sink for its carbon": [56000, 74000, 0.02, 0.01, 0.029, 0.029, 0], "the same if its residues can form solids": [56000, 74000, 0.025, 0.017, 0.029, 0.062, 0.11], "Cu from the precursor alone, if its residues can form solids, and its carbon graphite, with no barrier": [56000, 74000, 0.025, 0.017, 0.029, 0.062, 0.12], "atoms a nm² in a cycle with longer doses of Cu(P(CH3)3)(acac)": {"175 °C, where a longer dose's amounts are still changing": {"times as long": [1, 10, 100], "Cu": [4.2, 0.46, 1.4]}, "225 °C, where a longer dose's amounts are still changing": {"times as long": [1, 10, 100], "Cu": [1.1, 0.89, 2.1]}, "250 °C, where a longer dose's amounts are still changing": {"times as long": [1, 10, 100], "Cu": [1.0, 0.85, 1.5]}, "275 °C, where a longer dose's amounts are still changing": {"times as long": [1, 10, 100], "Cu": [1.3, 0.72, 0.91]}, "400 °C": {"times as long": [1, 10, 100], "Cu": [6.1, 11, 130]}}, "still_changing_in_the_last_cycle": "150 to 350 °C", "earlier_cycles_that_did_grow_where_the_last_doesn't,_if_ten_or_more": {"200 °C": 49, "325 °C": 88, "350 °C": 40, "375 °C": 43}, "C left in broken ligands by its first dose": [0.081, 0.45, 4.9, 16, 17, 15, 12]}, "RPBE": {"outcomes": {"50 to 650 °C": "no growth of Cu"}, "°C": [100, 150, 200, 250, 300, 350, 400], "Cu in a cycle": [0, 0, 0, 0, 0, 0, 0], "Cu from the precursor alone, with no sink for its carbon": [0, 0, 0, 0, 0, 0, 0], "Cu from the precursor alone, if its residues can form solids, and its carbon graphite, with no barrier": [0, 0, 0, 0, 0, 0, 0], "C left in broken ligands by its first dose": [0, 0, 0, 0, 0, 0, 0], "at_400_°C_where_the_cycles_give_no_growth": {"left_on_each_nm2": {}, "most_limiting_step": "Cu(P(CH3)3)(acac)* → Cu(P(CH3)3)* + acac*, in the dose and purge of Cu(P(CH3)3)(acac). Its barrier on the bare face is 0.37 eV. Made ten times faster both ways, it raises the growth a few cycles later from 5.8e-06 to 4.7e-05, the most of 21 tried that pile up no residue. Over the last 20 of 200 more cycles the mean growth is 4.7e-05 with that haste, and 5.8e-06 without."}}, "rev-vdW-DF2, if every adsorbate crowds every other": {"50 to 100 °C": "unlimited growth", "125 to 150 °C": "unlimited growth, with solid C favoured", "175 °C": "self-limited growth, with solid C favoured", "200 to 400 °C": "no growth of Cu, with solid C favoured", "425 °C": "self-limited growth, with solid C favoured", "450 to 500 °C": "self-limited growth", "525 °C": "growth; the deposit rises steeply with a longer dose of Cu(P(CH3)3)(acac), to several layers", "550 to 650 °C": "unlimited growth, with solid C favoured"}}, "one_simulated_cycle": {"about": "Cycle 38 of rev-vdW-DF2's simulation at 400 °C, on each nm². Only the largest amounts are given.", "doses": [{"dose": "Cu(P(CH3)3)(acac)", "gases_given_off_less_taken_up": {"Cu(P(CH3)3)(acac)(g)": -2.5, "P(CH3)3(g)": 2.5, "Cu(acac)2(g)": 1.0, "H2O(g)": 0.63, "CH2CO(g)": 0.49, "CH3CCH(g)": 0.084}, "left_after_its_purge": {"CH3C(C)O*": 4.5, "O*": 4.4, "CH2CC*": 1.1, "CH3CC*": 0.097}}, {"dose": "H2O", "gases_given_off_less_taken_up": {"CH3CCH(g)": 0.36, "H2O(g)": -0.32, "CO(g)": 0.058, "CO2(g)": 0.049, "HCHO(g)": 0.029}, "left_after_its_purge": {"CH3C(C)O*": 4.5, "O*": 4.5, "CH2CC*": 0.8}}]}, "simulated_window_up_to_400_°C": {"rev-vdW-DF2": "none", "r²SCAN+rVV10": "none", "optB88-vdW": "none", "RPBE": "none", "agreement": "No functional has one.", "rev-vdW-DF2, if every adsorbate crowds every other": "none", "self-limited growth, without the window's other conditions": {"rev-vdW-DF2": "375 to 400 °C", "r²SCAN+rVV10": "225 to 250 and 375 to 400 °C", "optB88-vdW": "175, 225 to 300 and 400 °C", "RPBE": "none"}}}